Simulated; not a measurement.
{"material": "amorphous Ti₀.₇Nb₀.₃O₂.₁₅ on GaN", "family": "amorphous insulators on GaN and silicon carbide", "design": {"channel": "GaN", "host": "Ti", "guest": "Nb", "share": 0.3, "nitrogen": 0}, "what": "one periodic stack of amorphous Ti₀.₇Nb₀.₃O₂.₁₅ and GaN(0001), with two interfaces", "formula": "Ga120Nb10Ti24H18N120O82", "method": "Quenched from the melt with the learned potential PET-MAD, and partly relaxed in r²SCAN with the channel's inner planes held. The barriers use this stack's line-up, HSE06 edges for the channel, and dielectric-dependent PBE0 edges for the vibrating glass. The channel is two mirrored halves, whose backs are capped with hydrogen and face each other across a gap.", "check_against_measurements": {"summary": "Barriers for holes were compared with 18 photoemission values from three groups, mostly of simple oxides on GaN. A change of insulator within one group's values was 0.63 eV off, against 1.03 eV for predicting no change, but among the metal oxides alone it was hardly better than predicting no change. Barriers for electrons failed the same check (1.6 eV off, no better than no change), and oxynitrides, the interface's own dipole and the other properties are unchecked.", "properties": {"barrier for holes": {"bar": "missed, with an error in a change of 0.63 eV, where 0.5 was allowed and predicting no change gives 1.03", "least_change_taken_as_resolved": "0.65 eV"}}, "failed": {"barrier for electrons": "an error in a change of 1.63 eV, against a bar of 0.50 and 1.60 for predicting no change"}}, "known_limit": "Against 12 measured cases on GaN and SiC, ten of this method's conduction edges were within about 0.8 eV, as often high as low. MgO's was about 3 eV too low, and that of an oxide of Al and Ti 1.5 eV too high. So a change in the barrier for electrons between insulators was no better than predicting none.", "caveats": ["By our own rule, a cell is partly crystallised if its cations' strongest Bragg peak is over half a perfect crystal's. Glassy ones have 0.15 to 0.4 of it, and some lie between.", "The hybrid's gaps of these glasses can miss those of real films by about 2 eV either way. Silica's is 9.9 eV against a measured 8.9 (Afanas'ev and Stesmans, 2000), and MgO's barriers on GaN are 2.3 eV for holes and 0.1 for electrons, against a measured 1.2 and 2.8 (Supardan and colleagues, 2019)."], "against_photoemission": "This very pair wasn't compared. In the check's TiO₂ on GaN, the insulator's conduction edge over the channel's valence edge is 0.53 eV above one group's measured value, and the barrier for holes is 0.34 eV above one group's measured value. This design may miss by another amount.", "quench_ps": 13.8, "partly_crystallised": false, "strongest_bragg_peak_of_the_cations": 0.211, "barriers_ev": {"electrons": 0.82, "holes": 1.072}, "r2scan_gap_at_one_k_point_ev": 2.391, "largest_force_left_ev_angstrom": 0.122, "structure_from_learned_potential": {"lattice_angstrom": [[9.567, 5.524, 0.0], [-9.567, 5.524, 0.0], [0.0, 0.0, 49.869]], "sites_fractional": [["Ga", 0.0014, 0.5001, 0.5626], ["Ga", 0.1686, 0.8333, 0.5634], ["Ga", 0.9972, 0.9965, 0.5601], ["Ga", 0.1627, 0.3353, 0.5609], ["Ga", 0.3313, 0.6674, 0.5627], ["Ga", 0.3333, 0.1686, 0.5608], ["Ga", 0.4982, 0.5013, 0.5627], ["Ga", 0.6644, 0.8314, 0.5626], ["Ga", 0.4985, 0.9998, 0.5631], ["Ga", 0.6641, 0.3329, 0.5632], ["Ga", 0.833, 0.6691, 0.5641], ["Ga", 0.8285, 0.1631, 0.5629], ["N", 0.166, 0.6671, 0.5493], ["N", 0.3337, 0.0023, 0.5499], ["N", 0.1657, 0.1678, 0.5491], ["N", 0.3317, 0.5006, 0.5496], ["N", 0.4986, 0.8331, 0.5497], ["N", 0.4994, 0.3357, 0.5494], ["N", 0.6654, 0.6656, 0.5499], ["N", 0.8305, 0.9974, 0.5493], ["N", 0.6634, 0.1673, 0.5499], ["N", 0.8325, 0.5008, 0.5515], ["N", 0.0016, 0.831, 0.5498], ["N", 0.9936, 0.3294, 0.5493], ["Ga", 0.1669, 0.6669, 0.5106], ["Ga", 0.3335, 0.9998, 0.5107], ["Ga", 0.1668, 0.167, 0.5101], ["Ga", 0.3337, 0.5006, 0.5105], ["Ga", 0.4998, 0.8332, 0.5108], ["Ga", 0.5004, 0.3341, 0.5104], ["Ga", 0.6668, 0.6667, 0.5108], ["Ga", 0.8324, 0.9997, 0.5104], ["Ga", 0.666, 0.1667, 0.5109], ["Ga", 0.8333, 0.5003, 0.5114], ["Ga", 0.0004, 0.8322, 0.5107], ["Ga", 0.9986, 0.3326, 0.5104], ["N", 0.0, 0.5, 0.4977], ["N", 0.1667, 0.8333, 0.4977], ["N", 0.0, 0.0, 0.4977], ["N", 0.1667, 0.3333, 0.4977], ["N", 0.3333, 0.6667, 0.4977], ["N", 0.3333, 0.1667, 0.4977], ["N", 0.5, 0.5, 0.4977], ["N", 0.6667, 0.8333, 0.4977], ["N", 0.5, 0.0, 0.4977], ["N", 0.6667, 0.3333, 0.4977], ["N", 0.8333, 0.6667, 0.4977], ["N", 0.8333, 0.1667, 0.4977], ["Ga", 0.0, 0.5, 0.4585], ["Ga", 0.1667, 0.8333, 0.4585], ["Ga", 0.0, 0.0, 0.4585], ["Ga", 0.1667, 0.3333, 0.4585], ["Ga", 0.3333, 0.6667, 0.4585], ["Ga", 0.3333, 0.1667, 0.4585], ["Ga", 0.5, 0.5, 0.4585], ["Ga", 0.6667, 0.8333, 0.4585], ["Ga", 0.5, 0.0, 0.4585], ["Ga", 0.6667, 0.3333, 0.4585], ["Ga", 0.8333, 0.6667, 0.4585], ["Ga", 0.8333, 0.1667, 0.4585], ["N", 0.1667, 0.6667, 0.4456], ["N", 0.3333, 1.0, 0.4456], ["N", 0.1667, 0.1667, 0.4456], ["N", 0.3333, 0.5, 0.4456], ["N", 0.5, 0.8333, 0.4456], ["N", 0.5, 0.3333, 0.4456], ["N", 0.6667, 0.6667, 0.4456], ["N", 0.8333, 1.0, 0.4456], ["N", 0.6667, 0.1667, 0.4456], ["N", 0.8333, 0.5, 0.4456], ["N", 0.0, 0.8333, 0.4456], ["N", 1.0, 0.3333, 0.4456], ["Ga", 0.1667, 0.6667, 0.4064], ["Ga", 0.3333, 1.0, 0.4064], ["Ga", 0.1667, 0.1667, 0.4064], ["Ga", 0.3333, 0.5, 0.4064], ["Ga", 0.5, 0.8333, 0.4064], ["Ga", 0.5, 0.3333, 0.4064], ["Ga", 0.6667, 0.6667, 0.4064], ["Ga", 0.8333, 1.0, 0.4064], ["Ga", 0.6667, 0.1667, 0.4064], ["Ga", 0.8333, 0.5, 0.4064], ["Ga", 0.0, 0.8333, 0.4064], ["Ga", 1.0, 0.3333, 0.4064], ["N", 0.0, 0.5, 0.3935], ["N", 0.1667, 0.8333, 0.3935], ["N", 0.0, 0.0, 0.3935], ["N", 0.1667, 0.3333, 0.3935], ["N", 0.3333, 0.6667, 0.3935], ["N", 0.3333, 0.1667, 0.3935], ["N", 0.5, 0.5, 0.3935], ["N", 0.6667, 0.8333, 0.3935], ["N", 0.5, 0.0, 0.3935], ["N", 0.6667, 0.3333, 0.3935], ["N", 0.8333, 0.6667, 0.3935], ["N", 0.8333, 0.1667, 0.3935], ["Ga", 0.0, 0.5, 0.3543], ["Ga", 0.1667, 0.8333, 0.3543], ["Ga", 0.0, 0.0, 0.3543], ["Ga", 0.1667, 0.3333, 0.3543], ["Ga", 0.3333, 0.6667, 0.3543], ["Ga", 0.3333, 0.1667, 0.3543], ["Ga", 0.5, 0.5, 0.3543], ["Ga", 0.6667, 0.8333, 0.3543], ["Ga", 0.5, 0.0, 0.3543], ["Ga", 0.6667, 0.3333, 0.3543], ["Ga", 0.8333, 0.6667, 0.3543], ["Ga", 0.8333, 0.1667, 0.3543], ["N", 0.1667, 0.6667, 0.3415], ["N", 0.3333, 1.0, 0.3415], ["N", 0.1667, 0.1667, 0.3415], ["N", 0.3333, 0.5, 0.3415], ["N", 0.5, 0.8333, 0.3415], ["N", 0.5, 0.3333, 0.3415], ["N", 0.6667, 0.6667, 0.3415], ["N", 0.8333, 1.0, 0.3415], ["N", 0.6667, 0.1667, 0.3415], ["N", 0.8333, 0.5, 0.3415], ["N", 0.0, 0.8333, 0.3415], ["N", 1.0, 0.3333, 0.3415], ["H", 0.3333, 1.0, 0.321], ["H", 0.1667, 0.1667, 0.321], ["H", 0.3333, 0.5, 0.321], ["H", 0.5, 0.8333, 0.321], ["H", 0.6667, 0.6667, 0.321], ["H", 0.6667, 0.1667, 0.321], ["H", 0.8333, 0.5, 0.321], ["H", 0.0, 0.8333, 0.321], ["H", 1.0, 0.3333, 0.321], ["Ga", 0.0006, 0.4997, 0.0014], ["Ga", 0.1675, 0.8307, 0.9969], ["Ga", 0.0027, 0.0006, 0.9998], ["Ga", 0.1689, 0.3337, 0.0012], ["Ga", 0.3385, 0.6695, 0.0], ["Ga", 0.3424, 0.1715, 0.9984], ["Ga", 0.5016, 0.5029, 0.0009], ["Ga", 0.6748, 0.838, 0.0025], ["Ga", 0.505, 0.006, 0.0008], ["Ga", 0.6716, 0.3359, 0.0036], ["Ga", 0.8354, 0.666, 0.9992], ["Ga", 0.8367, 0.1698, 1.0], ["N", 0.1707, 0.6688, 0.0119], ["N", 0.3331, 0.9987, 0.0112], ["N", 0.1732, 0.1656, 0.0123], ["N", 0.3335, 0.5023, 0.0133], ["N", 0.5048, 0.8374, 0.0132], ["N", 0.503, 0.3369, 0.0136], ["N", 0.6711, 0.6689, 0.0131], ["N", 0.8399, 0.0048, 0.0139], ["N", 0.6704, 0.1668, 0.0142], ["N", 0.8367, 0.5045, 0.0146], ["N", 0.0035, 0.8331, 0.0115], ["N", 0.0025, 0.3349, 0.0136], ["Ga", 0.1675, 0.6677, 0.0515], ["Ga", 0.3325, 0.9995, 0.0512], ["Ga", 0.1678, 0.166, 0.0516], ["Ga", 0.3331, 0.5005, 0.0522], ["Ga", 0.5005, 0.8339, 0.0522], ["Ga", 0.4996, 0.3335, 0.0524], ["Ga", 0.6677, 0.6666, 0.0522], ["Ga", 0.8348, 0.0012, 0.0524], ["Ga", 0.6675, 0.166, 0.0527], ["Ga", 0.8341, 0.5014, 0.0528], ["Ga", 0.0007, 0.8331, 0.0512], ["Ga", 0.0, 0.3334, 0.0523], ["N", 0.0, 0.5, 0.0649], ["N", 0.1667, 0.8333, 0.0649], ["N", 0.0, 0.0, 0.0649], ["N", 0.1667, 0.3333, 0.0649], ["N", 0.3333, 0.6667, 0.0649], ["N", 0.3333, 0.1667, 0.0649], ["N", 0.5, 0.5, 0.0649], ["N", 0.6667, 0.8333, 0.0649], ["N", 0.5, 0.0, 0.0649], ["N", 0.6667, 0.3333, 0.0649], ["N", 0.8333, 0.6667, 0.0649], ["N", 0.8333, 0.1667, 0.0649], ["Ga", 0.0, 0.5, 0.1042], ["Ga", 0.1667, 0.8333, 0.1042], ["Ga", 0.0, 0.0, 0.1042], ["Ga", 0.1667, 0.3333, 0.1042], ["Ga", 0.3333, 0.6667, 0.1042], ["Ga", 0.3333, 0.1667, 0.1042], ["Ga", 0.5, 0.5, 0.1042], ["Ga", 0.6667, 0.8333, 0.1042], ["Ga", 0.5, 0.0, 0.1042], ["Ga", 0.6667, 0.3333, 0.1042], ["Ga", 0.8333, 0.6667, 0.1042], ["Ga", 0.8333, 0.1667, 0.1042], ["N", 0.1667, 0.6667, 0.117], ["N", 0.3333, 1.0, 0.117], ["N", 0.1667, 0.1667, 0.117], ["N", 0.3333, 0.5, 0.117], ["N", 0.5, 0.8333, 0.117], ["N", 0.5, 0.3333, 0.117], ["N", 0.6667, 0.6667, 0.117], ["N", 0.8333, 1.0, 0.117], ["N", 0.6667, 0.1667, 0.117], ["N", 0.8333, 0.5, 0.117], ["N", 0.0, 0.8333, 0.117], ["N", 1.0, 0.3333, 0.117], ["Ga", 0.1667, 0.6667, 0.1562], ["Ga", 0.3333, 1.0, 0.1562], ["Ga", 0.1667, 0.1667, 0.1562], ["Ga", 0.3333, 0.5, 0.1562], ["Ga", 0.5, 0.8333, 0.1562], ["Ga", 0.5, 0.3333, 0.1562], ["Ga", 0.6667, 0.6667, 0.1562], ["Ga", 0.8333, 1.0, 0.1562], ["Ga", 0.6667, 0.1667, 0.1562], ["Ga", 0.8333, 0.5, 0.1562], ["Ga", 0.0, 0.8333, 0.1562], ["Ga", 1.0, 0.3333, 0.1562], ["N", 0.0, 0.5, 0.1691], ["N", 0.1667, 0.8333, 0.1691], ["N", 0.0, 0.0, 0.1691], ["N", 0.1667, 0.3333, 0.1691], ["N", 0.3333, 0.6667, 0.1691], ["N", 0.3333, 0.1667, 0.1691], ["N", 0.5, 0.5, 0.1691], ["N", 0.6667, 0.8333, 0.1691], ["N", 0.5, 0.0, 0.1691], ["N", 0.6667, 0.3333, 0.1691], ["N", 0.8333, 0.6667, 0.1691], ["N", 0.8333, 0.1667, 0.1691], ["Ga", 0.0, 0.5, 0.2083], ["Ga", 0.1667, 0.8333, 0.2083], ["Ga", 0.0, 0.0, 0.2083], ["Ga", 0.1667, 0.3333, 0.2083], ["Ga", 0.3333, 0.6667, 0.2083], ["Ga", 0.3333, 0.1667, 0.2083], ["Ga", 0.5, 0.5, 0.2083], ["Ga", 0.6667, 0.8333, 0.2083], ["Ga", 0.5, 0.0, 0.2083], ["Ga", 0.6667, 0.3333, 0.2083], ["Ga", 0.8333, 0.6667, 0.2083], ["Ga", 0.8333, 0.1667, 0.2083], ["N", 0.1667, 0.6667, 0.2212], ["N", 0.3333, 1.0, 0.2212], ["N", 0.1667, 0.1667, 0.2212], ["N", 0.3333, 0.5, 0.2212], ["N", 0.5, 0.8333, 0.2212], ["N", 0.5, 0.3333, 0.2212], ["N", 0.6667, 0.6667, 0.2212], ["N", 0.8333, 1.0, 0.2212], ["N", 0.6667, 0.1667, 0.2212], ["N", 0.8333, 0.5, 0.2212], ["N", 0.0, 0.8333, 0.2212], ["N", 1.0, 0.3333, 0.2212], ["H", 0.3333, 1.0, 0.2416], ["H", 0.1667, 0.1667, 0.2416], ["H", 0.3333, 0.5, 0.2416], ["H", 0.5, 0.8333, 0.2416], ["H", 0.6667, 0.6667, 0.2416], ["H", 0.6667, 0.1667, 0.2416], ["H", 0.8333, 0.5, 0.2416], ["H", 0.0, 0.8333, 0.2416], ["H", 1.0, 0.3333, 0.2416], ["O", 0.4963, 0.1443, 0.9097], ["Ti", 0.0275, 0.008, 0.6707], ["Ti", 0.5173, 0.6564, 0.8041], ["O", 0.4828, 0.2784, 0.8132], ["Ti", 0.9309, 0.6265, 0.8456], ["O", 0.015, 0.0103, 0.597], ["O", 0.3782, 0.6979, 0.7193], ["O", 0.3156, 0.5906, 0.8123], ["O", 0.2601, 0.7376, 0.8534], ["O", 0.0933, 0.1493, 0.6451], ["O", 0.1501, 0.3212, 0.5985], ["Ti", 0.3712, 0.1053, 0.6708], ["O", 0.6992, 0.3268, 0.9677], ["O", 0.6405, 0.587, 0.8032], ["Ti", 0.6004, 0.4488, 0.8273], ["Nb", 0.9305, 0.39, 0.898], ["Ti", 0.3506, 0.097, 0.8881], ["O", 0.8177, 0.9803, 0.6357], ["O", 0.7825, 0.4425, 0.8295], ["Ti", 0.422, 0.4582, 0.8712], ["O", 0.4833, 0.6995, 0.7712], ["O", 0.6847, 0.8573, 0.965], ["O", 0.325, 0.5129, 0.6401], ["O", 0.1496, 0.1607, 0.9204], ["O", 0.0367, 0.3075, 0.9107], ["Ti", 0.3243, 0.8358, 0.6235], ["O", 0.4921, 0.8185, 0.6381], ["O", 0.373, 0.7135, 0.9633], ["O", 0.7862, 0.325, 0.9209], ["O", 0.7831, 0.1545, 0.824], ["O", 0.2129, 0.9584, 0.9081], ["O", 0.1927, 0.6264, 0.7677], ["O", 0.4939, 0.9737, 0.6001], ["Ti", 0.1845, 0.6452, 0.8027], ["O", 0.4281, 0.4782, 0.8312], ["O", 0.9392, 0.848, 0.6534], ["O", 0.4815, 0.5158, 0.9653], ["O", 0.0096, 0.3487, 0.6467], ["O", 0.3309, 0.6568, 0.5998], ["O", 0.3285, 0.2476, 0.8781], ["Ti", 0.827, 0.8488, 0.9376], ["O", 0.5174, 0.8713, 0.9126], ["O", 0.7976, 0.9224, 0.8621], ["Nb", 0.3927, 0.0358, 0.7386], ["Nb", 0.9236, 0.864, 0.8743], ["O", 0.4454, 0.6486, 0.8724], ["O", 0.1564, 0.8136, 0.959], ["O", 0.579, 0.4541, 0.8648], ["Ti", 0.2219, 0.4063, 0.8251], ["O", 0.2121, 0.0164, 0.8146], ["O", 0.053, 0.4225, 0.8203], ["O", 0.146, 0.296, 0.9655], ["Ti", 0.537, 0.527, 0.9319], ["O", 0.8624, 0.1675, 0.9637], ["O", 0.1951, 0.0499, 0.6839], ["Ti", 0.5503, 0.2329, 0.9425], ["O", 0.7035, 0.1182, 0.6501], ["O", 0.6196, 0.4186, 0.9303], ["O", 0.0348, 0.4963, 0.5982], ["O", 0.9659, 0.5815, 0.9169], ["Ti", 0.6985, 0.9749, 0.8404], ["O", 0.641, 0.6693, 0.6413], ["Nb", 0.8837, 0.1543, 0.6534], ["Ti", 0.1503, 0.2221, 0.8878], ["O", 0.3498, 0.1415, 0.7631], ["O", 0.9777, 0.9894, 0.9628], ["O", 0.4517, 0.1165, 0.704], ["O", 0.3272, 0.194, 0.5992], ["O", 0.8346, 0.7031, 0.6], ["O", 0.6211, 0.8289, 0.8178], ["O", 0.8102, 0.6884, 0.8561], ["Ti", 0.4927, 0.339, 0.6161], ["O", 0.6594, 0.7096, 0.9237], ["O", 0.8547, 0.998, 0.9205], ["O", 0.625, 0.3245, 0.5998], ["O", 0.552, 0.9398, 0.8608], ["O", 0.3543, 0.0082, 0.8586], ["O", 0.4918, 0.4937, 0.6004], ["Ti", 0.834, 0.4944, 0.9467], ["O", 0.0639, 0.8223, 0.8597], ["O", 0.2167, 0.2732, 0.8032], ["O", 0.9392, 0.8129, 0.9108], ["O", 0.6539, 0.8217, 0.6], ["Nb", 0.4003, 0.7817, 0.8777], ["O", 0.3049, 0.8326, 0.8054], ["Ti", 0.3124, 0.1778, 0.7975], ["O", 0.058, 0.0615, 0.8699], ["Nb", 0.1239, 0.779, 0.9227], ["O", 0.7816, 0.1239, 0.5982], ["O", 0.449, 0.2671, 0.6503], ["O", 0.2099, 0.8414, 0.5991], ["Nb", 0.3716, 0.7581, 0.7501], ["O", 0.9727, 0.5012, 0.9655], ["Ti", 0.7997, 0.7957, 0.6252], ["Ti", 0.2269, 0.8815, 0.8337], ["O", 0.8485, 0.2597, 0.8702], ["O", 0.3481, 0.9684, 0.6491], ["Nb", 0.5288, 0.8611, 0.9482], ["O", 0.0485, 0.6892, 0.8171], ["O", 0.3952, 0.4623, 0.9082], ["O", 0.5059, 0.9714, 0.7518], ["O", 0.2497, 0.7356, 0.9082], ["Nb", 0.0062, 0.1695, 0.9431], ["Ti", 0.4804, 0.6543, 0.6254], ["Ti", 0.1495, 0.1669, 0.6107], ["O", 0.1882, 0.6669, 0.6415], ["Nb", 0.1527, 0.504, 0.6257], ["O", 0.9233, 0.0895, 0.6851], ["Ti", 0.6489, 0.9865, 0.6191], ["Ti", 0.8727, 0.3332, 0.8355], ["O", 0.8274, 0.6508, 0.9617], ["O", 0.404, 0.1913, 0.963], ["O", 0.5303, 0.0197, 0.9628], ["O", 0.2522, 0.8599, 0.7374], ["O", 0.2073, 0.3773, 0.8619], ["O", 0.9741, 0.5184, 0.8663]]}, "structure_after_r2scan": {"lattice_angstrom": [[9.567, 5.524, 0.0], [-9.567, 5.524, 0.0], [0.0, 0.0, 49.869]], "sites_fractional": [["Ga", 0.003, 0.5003, 0.5629], ["Ga", 0.1696, 0.8333, 0.5635], ["Ga", 0.9988, 0.9973, 0.5603], ["Ga", 0.1634, 0.3347, 0.5612], ["Ga", 0.3322, 0.6673, 0.5628], ["Ga", 0.334, 0.1688, 0.5608], ["Ga", 0.4994, 0.5016, 0.5627], ["Ga", 0.6654, 0.8319, 0.5628], ["Ga", 0.4995, 0.9995, 0.5631], ["Ga", 0.6651, 0.3329, 0.563], ["Ga", 0.8341, 0.6702, 0.564], ["Ga", 0.8285, 0.1631, 0.5625], ["N", 0.1672, 0.6671, 0.5494], ["N", 0.3347, 0.0024, 0.55], ["N", 0.1667, 0.1682, 0.549], ["N", 0.3323, 0.5002, 0.5498], ["N", 0.4996, 0.8331, 0.5497], ["N", 0.5002, 0.3359, 0.5493], ["N", 0.6664, 0.6662, 0.5499], ["N", 0.8317, 0.9976, 0.5494], ["N", 0.6634, 0.1672, 0.5497], ["N", 0.8341, 0.5014, 0.5517], ["N", 0.003, 0.832, 0.5498], ["N", 0.9949, 0.3298, 0.5495], ["Ga", 0.167, 0.6669, 0.5107], ["Ga", 0.3337, 0.9999, 0.5108], ["Ga", 0.1669, 0.1672, 0.5101], ["Ga", 0.3337, 0.5006, 0.5107], ["Ga", 0.5, 0.8333, 0.5108], ["Ga", 0.5005, 0.3342, 0.5104], ["Ga", 0.6669, 0.6668, 0.5109], ["Ga", 0.8325, 0.9996, 0.5105], ["Ga", 0.6658, 0.1666, 0.5108], ["Ga", 0.8336, 0.5005, 0.5115], ["Ga", 0.0007, 0.8324, 0.5107], ["Ga", 0.9988, 0.3327, 0.5105], ["N", 0.0, 0.5, 0.4977], ["N", 0.1667, 0.8333, 0.4977], ["N", 0.0, 0.0, 0.4977], ["N", 0.1667, 0.3333, 0.4977], ["N", 0.3333, 0.6667, 0.4977], ["N", 0.3333, 0.1667, 0.4977], ["N", 0.5, 0.5, 0.4977], ["N", 0.6667, 0.8333, 0.4977], ["N", 0.5, 0.0, 0.4977], ["N", 0.6667, 0.3333, 0.4977], ["N", 0.8333, 0.6667, 0.4977], ["N", 0.8333, 0.1667, 0.4977], ["Ga", 0.0, 0.5, 0.4585], ["Ga", 0.1667, 0.8333, 0.4585], ["Ga", 0.0, 0.0, 0.4585], ["Ga", 0.1667, 0.3333, 0.4585], ["Ga", 0.3333, 0.6667, 0.4585], ["Ga", 0.3333, 0.1667, 0.4585], ["Ga", 0.5, 0.5, 0.4585], ["Ga", 0.6667, 0.8333, 0.4585], ["Ga", 0.5, 0.0, 0.4585], ["Ga", 0.6667, 0.3333, 0.4585], ["Ga", 0.8333, 0.6667, 0.4585], ["Ga", 0.8333, 0.1667, 0.4585], ["N", 0.1667, 0.6667, 0.4456], ["N", 0.3333, 1.0, 0.4456], ["N", 0.1667, 0.1667, 0.4456], ["N", 0.3333, 0.5, 0.4456], ["N", 0.5, 0.8333, 0.4456], ["N", 0.5, 0.3333, 0.4456], ["N", 0.6667, 0.6667, 0.4456], ["N", 0.8333, 1.0, 0.4456], ["N", 0.6667, 0.1667, 0.4456], ["N", 0.8333, 0.5, 0.4456], ["N", 0.0, 0.8333, 0.4456], ["N", 1.0, 0.3333, 0.4456], ["Ga", 0.1667, 0.6667, 0.4064], ["Ga", 0.3333, 1.0, 0.4064], ["Ga", 0.1667, 0.1667, 0.4064], ["Ga", 0.3333, 0.5, 0.4064], ["Ga", 0.5, 0.8333, 0.4064], ["Ga", 0.5, 0.3333, 0.4064], ["Ga", 0.6667, 0.6667, 0.4064], ["Ga", 0.8333, 1.0, 0.4064], ["Ga", 0.6667, 0.1667, 0.4064], ["Ga", 0.8333, 0.5, 0.4064], ["Ga", 0.0, 0.8333, 0.4064], ["Ga", 1.0, 0.3333, 0.4064], ["N", 0.0, 0.5, 0.3935], ["N", 0.1667, 0.8333, 0.3935], ["N", 0.0, 0.0, 0.3935], ["N", 0.1667, 0.3333, 0.3935], ["N", 0.3333, 0.6667, 0.3935], ["N", 0.3333, 0.1667, 0.3935], ["N", 0.5, 0.5, 0.3935], ["N", 0.6667, 0.8333, 0.3935], ["N", 0.5, 0.0, 0.3935], ["N", 0.6667, 0.3333, 0.3935], ["N", 0.8333, 0.6667, 0.3935], ["N", 0.8333, 0.1667, 0.3935], ["Ga", 0.0, 0.5, 0.3543], ["Ga", 0.1667, 0.8333, 0.3543], ["Ga", 0.0, 0.0, 0.3543], ["Ga", 0.1667, 0.3333, 0.3543], ["Ga", 0.3333, 0.6667, 0.3543], ["Ga", 0.3333, 0.1667, 0.3543], ["Ga", 0.5, 0.5, 0.3543], ["Ga", 0.6667, 0.8333, 0.3543], ["Ga", 0.5, 0.0, 0.3543], ["Ga", 0.6667, 0.3333, 0.3543], ["Ga", 0.8333, 0.6667, 0.3543], ["Ga", 0.8333, 0.1667, 0.3543], ["N", 0.1667, 0.6667, 0.3415], ["N", 0.3333, 1.0, 0.3415], ["N", 0.1667, 0.1667, 0.3415], ["N", 0.3333, 0.5, 0.3415], ["N", 0.5, 0.8333, 0.3415], ["N", 0.5, 0.3333, 0.3415], ["N", 0.6667, 0.6667, 0.3415], ["N", 0.8333, 1.0, 0.3415], ["N", 0.6667, 0.1667, 0.3415], ["N", 0.8333, 0.5, 0.3415], ["N", 0.0, 0.8333, 0.3415], ["N", 1.0, 0.3333, 0.3415], ["H", 0.3333, 1.0, 0.321], ["H", 0.1667, 0.1667, 0.321], ["H", 0.3333, 0.5, 0.321], ["H", 0.5, 0.8333, 0.321], ["H", 0.6667, 0.6667, 0.321], ["H", 0.6667, 0.1667, 0.321], ["H", 0.8333, 0.5, 0.321], ["H", 0.0, 0.8333, 0.321], ["H", 1.0, 0.3333, 0.321], ["Ga", 0.9971, 0.4978, 0.0009], ["Ga", 0.1637, 0.829, 0.9968], ["Ga", 0.9985, 0.9976, 0.9993], ["Ga", 0.1651, 0.331, 0.0003], ["Ga", 0.3341, 0.6671, 0.0003], ["Ga", 0.3387, 0.1693, 0.9982], ["Ga", 0.4984, 0.501, 0.0004], ["Ga", 0.6713, 0.8355, 0.0022], ["Ga", 0.5022, 0.0045, 0.0008], ["Ga", 0.6681, 0.3334, 0.0038], ["Ga", 0.8318, 0.6634, 0.999], ["Ga", 0.8336, 0.1673, 0.9999], ["N", 0.1667, 0.6671, 0.0119], ["N", 0.3302, 0.9969, 0.0111], ["N", 0.1694, 0.1635, 0.0118], ["N", 0.3298, 0.4994, 0.0129], ["N", 0.5019, 0.8357, 0.013], ["N", 0.4997, 0.3349, 0.0134], ["N", 0.6679, 0.6666, 0.0129], ["N", 0.8365, 0.0023, 0.0137], ["N", 0.6679, 0.1649, 0.0142], ["N", 0.8338, 0.5025, 0.0144], ["N", 0.0001, 0.831, 0.0114], ["N", 0.9998, 0.3332, 0.0132], ["Ga", 0.1667, 0.6673, 0.0515], ["Ga", 0.3321, 0.9993, 0.0511], ["Ga", 0.1672, 0.1659, 0.0514], ["Ga", 0.3325, 0.4999, 0.052], ["Ga", 0.5003, 0.8339, 0.0522], ["Ga", 0.4991, 0.3334, 0.0523], ["Ga", 0.6673, 0.6663, 0.052], ["Ga", 0.8344, 0.0009, 0.0523], ["Ga", 0.6673, 0.1658, 0.0527], ["Ga", 0.8339, 0.5013, 0.0527], ["Ga", 0.0002, 0.8328, 0.0511], ["Ga", 0.9999, 0.3333, 0.0521], ["N", 0.0, 0.5, 0.0649], ["N", 0.1667, 0.8333, 0.0649], ["N", 0.0, 0.0, 0.0649], ["N", 0.1667, 0.3333, 0.0649], ["N", 0.3333, 0.6667, 0.0649], ["N", 0.3333, 0.1667, 0.0649], ["N", 0.5, 0.5, 0.0649], ["N", 0.6667, 0.8333, 0.0649], ["N", 0.5, 0.0, 0.0649], ["N", 0.6667, 0.3333, 0.0649], ["N", 0.8333, 0.6667, 0.0649], ["N", 0.8333, 0.1667, 0.0649], ["Ga", 0.0, 0.5, 0.1042], ["Ga", 0.1667, 0.8333, 0.1042], ["Ga", 0.0, 0.0, 0.1042], ["Ga", 0.1667, 0.3333, 0.1042], ["Ga", 0.3333, 0.6667, 0.1042], ["Ga", 0.3333, 0.1667, 0.1042], ["Ga", 0.5, 0.5, 0.1042], ["Ga", 0.6667, 0.8333, 0.1042], ["Ga", 0.5, 0.0, 0.1042], ["Ga", 0.6667, 0.3333, 0.1042], ["Ga", 0.8333, 0.6667, 0.1042], ["Ga", 0.8333, 0.1667, 0.1042], ["N", 0.1667, 0.6667, 0.117], ["N", 0.3333, 1.0, 0.117], ["N", 0.1667, 0.1667, 0.117], ["N", 0.3333, 0.5, 0.117], ["N", 0.5, 0.8333, 0.117], ["N", 0.5, 0.3333, 0.117], ["N", 0.6667, 0.6667, 0.117], ["N", 0.8333, 1.0, 0.117], ["N", 0.6667, 0.1667, 0.117], ["N", 0.8333, 0.5, 0.117], ["N", 0.0, 0.8333, 0.117], ["N", 1.0, 0.3333, 0.117], ["Ga", 0.1667, 0.6667, 0.1562], ["Ga", 0.3333, 1.0, 0.1562], ["Ga", 0.1667, 0.1667, 0.1562], ["Ga", 0.3333, 0.5, 0.1562], ["Ga", 0.5, 0.8333, 0.1562], ["Ga", 0.5, 0.3333, 0.1562], ["Ga", 0.6667, 0.6667, 0.1562], ["Ga", 0.8333, 1.0, 0.1562], ["Ga", 0.6667, 0.1667, 0.1562], ["Ga", 0.8333, 0.5, 0.1562], ["Ga", 0.0, 0.8333, 0.1562], ["Ga", 1.0, 0.3333, 0.1562], ["N", 0.0, 0.5, 0.1691], ["N", 0.1667, 0.8333, 0.1691], ["N", 0.0, 0.0, 0.1691], ["N", 0.1667, 0.3333, 0.1691], ["N", 0.3333, 0.6667, 0.1691], ["N", 0.3333, 0.1667, 0.1691], ["N", 0.5, 0.5, 0.1691], ["N", 0.6667, 0.8333, 0.1691], ["N", 0.5, 0.0, 0.1691], ["N", 0.6667, 0.3333, 0.1691], ["N", 0.8333, 0.6667, 0.1691], ["N", 0.8333, 0.1667, 0.1691], ["Ga", 0.0, 0.5, 0.2083], ["Ga", 0.1667, 0.8333, 0.2083], ["Ga", 0.0, 0.0, 0.2083], ["Ga", 0.1667, 0.3333, 0.2083], ["Ga", 0.3333, 0.6667, 0.2083], ["Ga", 0.3333, 0.1667, 0.2083], ["Ga", 0.5, 0.5, 0.2083], ["Ga", 0.6667, 0.8333, 0.2083], ["Ga", 0.5, 0.0, 0.2083], ["Ga", 0.6667, 0.3333, 0.2083], ["Ga", 0.8333, 0.6667, 0.2083], ["Ga", 0.8333, 0.1667, 0.2083], ["N", 0.1667, 0.6667, 0.2212], ["N", 0.3333, 1.0, 0.2212], ["N", 0.1667, 0.1667, 0.2212], ["N", 0.3333, 0.5, 0.2212], ["N", 0.5, 0.8333, 0.2212], ["N", 0.5, 0.3333, 0.2212], ["N", 0.6667, 0.6667, 0.2212], ["N", 0.8333, 1.0, 0.2212], ["N", 0.6667, 0.1667, 0.2212], ["N", 0.8333, 0.5, 0.2212], ["N", 0.0, 0.8333, 0.2212], ["N", 1.0, 0.3333, 0.2212], ["H", 0.3333, 1.0, 0.2416], ["H", 0.1667, 0.1667, 0.2416], ["H", 0.3333, 0.5, 0.2416], ["H", 0.5, 0.8333, 0.2416], ["H", 0.6667, 0.6667, 0.2416], ["H", 0.6667, 0.1667, 0.2416], ["H", 0.8333, 0.5, 0.2416], ["H", 0.0, 0.8333, 0.2416], ["H", 1.0, 0.3333, 0.2416], ["O", 0.481, 0.136, 0.9095], ["Ti", 0.0353, 0.0075, 0.6718], ["Ti", 0.4779, 0.6206, 0.8035], ["O", 0.4579, 0.2586, 0.8122], ["Ti", 0.9126, 0.5988, 0.8431], ["O", 0.0192, 0.0132, 0.5971], ["O", 0.3814, 0.6884, 0.7155], ["O", 0.2651, 0.5535, 0.8097], ["O", 0.238, 0.7341, 0.8544], ["O", 0.0955, 0.1487, 0.6461], ["O", 0.1539, 0.3205, 0.5988], ["Ti", 0.3805, 0.1085, 0.6706], ["O", 0.6874, 0.3208, 0.9678], ["O", 0.6125, 0.5667, 0.8028], ["Ti", 0.5735, 0.4278, 0.827], ["Nb", 0.9079, 0.3726, 0.8973], ["Ti", 0.3352, 0.0855, 0.8879], ["O", 0.8239, 0.9872, 0.635], ["O", 0.7542, 0.4153, 0.829], ["Ti", 0.3912, 0.4341, 0.8707], ["O", 0.4528, 0.669, 0.77], ["O", 0.6719, 0.8436, 0.9647], ["O", 0.3303, 0.5132, 0.6397], ["O", 0.1248, 0.1377, 0.9191], ["O", 0.0128, 0.2861, 0.9091], ["Ti", 0.3269, 0.8358, 0.6233], ["O", 0.4958, 0.8205, 0.6381], ["O", 0.3621, 0.7084, 0.9637], ["O", 0.7706, 0.3092, 0.9217], ["O", 0.7257, 0.1075, 0.8241], ["O", 0.1976, 0.9335, 0.9051], ["O", 0.1846, 0.6356, 0.7626], ["O", 0.4955, 0.9728, 0.6], ["Ti", 0.177, 0.6523, 0.7979], ["O", 0.3978, 0.4572, 0.8303], ["O", 0.9462, 0.8522, 0.6531], ["O", 0.476, 0.5104, 0.9649], ["O", 0.0163, 0.3476, 0.6471], ["O", 0.3347, 0.6588, 0.5999], ["O", 0.2991, 0.2255, 0.8778], ["Ti", 0.8148, 0.839, 0.9369], ["O", 0.4937, 0.8491, 0.9133], ["O", 0.764, 0.8846, 0.8613], ["Nb", 0.3963, 0.0302, 0.7364], ["Nb", 0.8968, 0.8348, 0.8724], ["O", 0.4071, 0.621, 0.8718], ["O", 0.1436, 0.8086, 0.9589], ["O", 0.5491, 0.4302, 0.864], ["Ti", 0.1824, 0.3731, 0.8237], ["O", 0.1883, 0.9985, 0.8125], ["O", 0.9977, 0.3433, 0.8221], ["O", 0.1352, 0.2898, 0.9644], ["Ti", 0.5266, 0.5175, 0.9311], ["O", 0.8502, 0.1584, 0.9635], ["O", 0.2056, 0.0517, 0.6841], ["Ti", 0.5391, 0.2244, 0.9424], ["O", 0.7096, 0.1205, 0.6507], ["O", 0.6101, 0.4099, 0.9297], ["O", 0.0401, 0.496, 0.5983], ["O", 0.9432, 0.5658, 0.916], ["Ti", 0.6554, 0.9349, 0.8413], ["O", 0.6473, 0.6745, 0.6414], ["Nb", 0.8895, 0.155, 0.6549], ["Ti", 0.1165, 0.1936, 0.8861], ["O", 0.3376, 0.1223, 0.7614], ["O", 0.9665, 0.9818, 0.9624], ["O", 0.4676, 0.1195, 0.7027], ["O", 0.3294, 0.195, 0.599], ["O", 0.8375, 0.7077, 0.5998], ["O", 0.5672, 0.7901, 0.8188], ["O", 0.7895, 0.6563, 0.8554], ["Ti", 0.496, 0.3397, 0.6159], ["O", 0.6514, 0.6985, 0.9222], ["O", 0.8352, 0.986, 0.9206], ["O", 0.6269, 0.323, 0.5996], ["O", 0.5213, 0.9155, 0.8633], ["O", 0.3448, 0.0129, 0.8563], ["O", 0.4962, 0.4949, 0.6003], ["Ti", 0.8212, 0.4843, 0.9469], ["O", 0.0406, 0.8055, 0.8548], ["O", 0.195, 0.2535, 0.8004], ["O", 0.9264, 0.8007, 0.9094], ["O", 0.6579, 0.8244, 0.6001], ["Nb", 0.3678, 0.7555, 0.8796], ["O", 0.2961, 0.8308, 0.8053], ["Ti", 0.2912, 0.1583, 0.7952], ["O", 0.0267, 0.0353, 0.8678], ["Nb", 0.1022, 0.762, 0.9231], ["O", 0.7801, 0.1246, 0.5977], ["O", 0.4521, 0.27, 0.6501], ["O", 0.2102, 0.84, 0.5991], ["Nb", 0.3696, 0.7479, 0.7462], ["O", 0.9642, 0.4944, 0.9651], ["Ti", 0.8059, 0.8005, 0.6254], ["Ti", 0.2163, 0.8789, 0.8343], ["O", 0.8092, 0.2396, 0.8707], ["O", 0.3553, 0.9722, 0.6483], ["Nb", 0.5177, 0.8544, 0.9486], ["O", 0.0219, 0.6474, 0.813], ["O", 0.3833, 0.4478, 0.9078], ["O", 0.5034, 0.9578, 0.7499], ["O", 0.2213, 0.706, 0.9097], ["Nb", 0.9941, 0.1607, 0.9428], ["Ti", 0.4863, 0.6578, 0.6255], ["Ti", 0.153, 0.1672, 0.6116], ["O", 0.193, 0.6676, 0.6419], ["Nb", 0.1571, 0.5042, 0.6262], ["O", 0.9265, 0.0834, 0.6859], ["Ti", 0.6532, 0.9915, 0.6196], ["Ti", 0.8242, 0.2865, 0.8347], ["O", 0.819, 0.6432, 0.9615], ["O", 0.3922, 0.185, 0.9624], ["O", 0.5216, 0.016, 0.9626], ["O", 0.2576, 0.8584, 0.7307], ["O", 0.1802, 0.3512, 0.8612], ["O", 0.959, 0.5039, 0.866]]}, "definitions": "The barrier for holes is the channel's valence edge less the insulator's, and that for electrons is the insulator's conduction edge less the channel's. By our own rule, the glass's valence edge passes over one filled level for every 20 anions, which in oxides usually puts it 0.2 to 0.7 eV under the highest, and with nitrogen can put it further. Its conduction edge passes over up to as many empty levels that are spread over fewer than ten atoms.", "run_times": ["r²SCAN and HSE06 on the channel's crystal (4 atoms): 11 s on 16 vCPUs (Intel Xeon).", "melt, quench and vibrations of the glass with PET-MAD, 6 runs (104 atoms): 1,478 to 1,916 s each on 4 vCPUs (AMD EPYC).", "r²SCAN relaxation of the glass in the DFT code, 6 runs (104 atoms): 357 to 1,342 s each on 16 vCPUs (AMD EPYC, Intel Xeon).", "levels of the glass in the DFT code, once with HSE06 and twice with dielectric-dependent PBE0, 6 runs (104 atoms): 288 to 648 s each on 16 vCPUs (AMD EPYC).", "melt and quench of the insulator on the channel with PET-MAD, 10 runs (284 atoms): 858 to 3,397 s each on 16 vCPUs (AMD EPYC, Intel Xeon).", "r²SCAN relaxation of the stack in the DFT code, 10 runs (374 atoms): 404 to 1,042 s each on 16 vCPUs (AMD EPYC, Intel Xeon)."]}